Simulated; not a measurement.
{"formula": "Sc2O3", "space_group": "Ia-3", "property": "point defect", "of": {"defect": "interstitial H"}, "method": {"name": "r²SCAN supercell at one k-point, searched from several starting structures in PBEsol, corrected for its size, and set against HSE06's band edges, with the energies of the states that are stable or nearly so from a larger supercell of 160 atoms", "program": "VASP 6.6.1, with our DFT code for the band edges and the permittivity, and pydefect 0.10.1 for the correction", "known_error": "Hydrogen's levels were 0.07 eV from measured ones on average in eight semiconductors, though in wide gaps it came out deep where a shallow state is also seen; formation energies were 0.5 eV off for Schottky and Frenkel pairs, nearly all in halides, and a like calculation of neutral oxygen vacancies was 0.8 eV off; those tests had no larger supercell."}, "notes": ["Only its likeliest places were calculated, so a lower one may have been missed. Only the nearest neighbours are listed, so longer bonds may be left out. HSE06 often makes so wide a gap too narrow, by a few tenths of an eV or, in the widest, by over 2 eV, so levels may lie further from one edge or both than is given, and one just inside the true gap may be missed. The edges' error also passes into the formation energies of charged states, and of those with a shallow or localised carrier.", "The remaining notes are on the crystal's structure and ground state.", "The gap in r²SCAN is typically 20 to 30% too narrow, by our tests."], "caution": "The crystal's structure or ground state is in some doubt; see the notes after the results.", "structure": {"cell": {"a": 9.836}, "sites": [["Sc", "8a", 0, 0, 0], ["Sc", "24d", 0.2859, 0, 0.25], ["O", "48e", 0.0955, 0.1415, 0.6312]], "relaxed_in": "r²SCAN", "starting_structure": "a measured one from the Crystallography Open Database"}, "values": {"host_band_gap_eV": 5.7, "stable_charges": [1, -1], "transition_levels": [{"charges": "+1/-1", "above_valence_band_eV": 3.63, "below_conduction_band_eV": 2.07}], "formation_energy_with_fermi_level_at_valence_band_top_eV": {"+1": -1.86, "-1": 5.4}, "formation_energy_with_fermi_level_in_mid_gap_eV": 0.99, "growth_for_these_energies": {"favours_the_defect": "most", "chemical_potentials_from_elements_at_0_K_eV": {"H": -0.71}, "in_equilibrium_with": ["H₂ gas at 1000 K and 1 bar"]}}, "ground_state": {"method": "r²SCAN", "program": "our DFT code", "energy_above_hull_meV_per_atom": 0, "magnetic_order": "none"}, "notes_on_the_results": {"notes": ["Charges from +1 to −1 were calculated, in a supercell of 80 atoms whose images lie 9.8 Å apart. There, at one mean-value k-point, away from Γ, VASP relaxed 13 defect structures with PBEsol, and then, with r²SCAN, the best at each charge that the defect held. A relaxation stops, often at its first step in the second functional, once it is predicted to gain under 4 meV more in the first or 8 meV in the second, and that gain is counted. One that runs out of steps may have up to 50 meV left. The size correction (after Kumagai and Oba) uses a static permittivity of 15.6.", "Aligned by the mean electrostatic potential, HSE06's valence-band top lies 0.68 eV below r²SCAN's, and its conduction-band bottom 0.57 eV above r²SCAN's, whose gap is 4.45 eV with the supercell's settings. Unless it is said below, a deep level stays put while those edges move, so its depth changes by that edge's shift.", "With r²SCAN, VASP also relaxed the states that are stable or nearly so in a larger supercell, of 160 atoms whose images lie 13.9 Å apart, and corrected them likewise. That changed their energies by 0.00 eV at +1, 0.00 eV at 0 and −0.03 eV at −1. The results include those changes, while the structures and any other state's energy are the first cell's. Counting from the valence-band top, the first cell alone gave (+1/−1) at 3.65 eV.", "The level (+1/−1) takes more than one electron at once (negative U), and there the charge 0 lies 1.41 eV higher.", "At a charge of +1, it has 1 O at 1.01 Å. At a charge of −1, it has 4 Sc at 2.10 to 2.22 Å and 6 O at 2.33 to 2.41 Å.", "With the Fermi level at the valence-band top, the formation energy is 3.18 eV at a charge of 0. By these runs that charge is never stable.", "H₂ is taken as no richer than at 1000 K and 1 bar, and all else is at 0 K. Steam and hydrogen's other gaseous compounds are counted only as solids at 0 K, so in a crystal that hydrogen reduces easily the true formation energy is higher. With the Fermi level less than 1.86 eV above the valence-band top, or less than 0.30 eV below the conduction-band bottom, its energy is below zero, so it would form until it had pushed the Fermi level back.", "The remaining notes are on the crystal's structure and ground state.", "Only estimates put some other structures of this formula higher, so one may still be lower. They rest partly on a stored DFT result in ABINIT's r²SCAN, shifted by a fit to the scale of our DFT code's r²SCAN, and partly on a structure that a learned potential relaxed, and DFT didn't."]}, "run_times": {"this_property": ["Our DFT code, r²SCAN single point (40 atoms, 3×3×3 k-mesh): 9 s on 4 vCPUs (AMD EPYC).", "Our DFT code, HSE06 single point with band energies (40 atoms, 3×3×3 k-mesh, bands at 3 k-points): 2.1 min on 16 vCPUs (AMD EPYC).", "Our DFT code, r²SCAN single point with band energies (40 atoms, 4×4×4 k-mesh, bands at 4 k-points): 6 s on 16 vCPUs (AMD EPYC).", "Our DFT code, r²SCAN DFPT Γ-point phonons, permittivity and Born charges with their ground state (40 atoms, 3×3×3 k-mesh, further k-points of its own for the field's response): 77 s on 16 vCPUs (AMD EPYC).", "pydefect, finite-size charge corrections, 21 runs: 2 to 4 s each on 4 vCPUs (AMD EPYC), summing to 52 s.", "Its runs, timed or not, include those on the perfect crystal, and any on an element, but not those behind its hull of competing phases."]}}